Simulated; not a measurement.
{"material": "P6/mmm NbAu₂(11-20) on Fm-3m PoO₂(110)", "family": "metals on semiconductors and insulators", "design": {"substrate": "PoO2", "film": "NbAu2", "fit": 1}, "method": "One abrupt interface between two stoichiometric slabs in vacuum, at 0 K, with the film strained to the substrate. Indices are on the axes of each space group's standard setting. Each crystal was relaxed beforehand in r²SCAN+rVV10 in VASP. The learned potential PET-MAD ranked its faces and endings, and with D3 chose the arrangement, and but for magnetic metals and some other magnets set the film's thinning and inner displacements and each slab's far face, which DFT holds as they are. r²SCAN+rVV10 in our DFT code (PAW, 480 eV, dipole correction) relaxed up to 6 Å on each side of the interface, and the same atoms of each slab alone, for up to three pairs of endings. The values are those of the pair with the highest work of separation less the cost of its two cuts, which is the potential's less what the bare slabs gain in DFT. Band edges are those of the unstrained bulk crystals in HSE06, plus any spin–orbit shift, lined up by the atoms' potentials in each slab's middle, and followed to the interface along any field there. The spin–orbit shifts of PoO₂ are HSE06's own, on that build. They're how far the whole zone's edges move, against the mean potential, when the coupling is turned on.", "check_against_measurements": {"summary": "The barriers were compared with published measurements on 249 pairs, whatever face was measured and with a pair's two barriers related by its measured gap, and were 0.45 eV off for electrons and 0.53 for holes (root mean square), with the largest misses on wide gaps. Their differences between two substrates under one metal beat predicting none, though for electrons only narrowly without the gaps of over 5 eV, but those between two metals on one substrate didn't: they were 0.44 eV off against 0.38, though 70% of those measured at 0.2 eV or more had the right sign. The works were compared with those of 62 pairs, mostly from liquid drops on ceramics or glass and then raised by 28% (the median by which the solid metals' calculated surface energies exceed their liquids' measured surface tensions), and were 0.76 J/m² too high on average, most of all on nitrides, SiC and diamond, and their differences were worse than predicting none (1.04 against 0.54 J/m²). The dipole is unchecked. Where two metals' barriers were calculated to differ by 0.65 eV or more, the measured difference was typically a third of that, so a ranking of metals is the calculation's, and may not hold in real contacts. The 25 electron barriers that were calculated at 0.6 eV or less, with 1.5 eV or more for holes, were 0.5 eV too low on average. About a fifth of the library was added after this comparison: most of its magnets, ordered alloys and semimetals, every crystal of over 24 atoms, and those with Pr, Nd or a noble gas. Eleven electron barriers with those metals, seven of them Cr's, were then 0.77 eV off, or 0.43 without Cr on BN, which was 2.2 eV too low. Three more were stopped unfinished.", "properties": {"electron barrier": {"bar": "missed, with an error in a change of substrate of 0.63 eV, against a bar of 0.40 and 1.31 for predicting no change", "least_change_taken_as_resolved": "0.65 eV"}, "hole barrier": {"bar": "missed, with an error in a change of substrate of 0.80 eV, against a bar of 0.40 and 1.71 for predicting no change", "least_change_taken_as_resolved": "0.8 eV"}}, "failed": {"a barrier's change between two metals on one substrate": "an error of 0.44 eV, against a bar of 0.40 and 0.38 for predicting no change", "work of separation": "an error in a change of 1.04 J/m², against a bar of 0.45 and 0.54 for predicting no change"}}, "known_limit": "Against measurements of liquid metals on crystals with a gap, this method's works of separation did worse than predicting no change. They are those of ideal, clean faces, and can be many times the measured ones, above all on diamond, SiC and nitrides. Our DFT code often warns that a k-mesh, which is shifted off Γ, lacks the crystal's symmetry. For 107 bulk crystals with that warning, the HSE06 gaps were within 0.1 eV of VASP's. Its effect on the slabs is untested.", "warnings": ["Nothing tests how far the two crystals would react in time, or whether this interface could be grown. Other faces, endings or oxygen contents can give very different values."], "caution": "Some of these results are doubtful; see the notes after them.", "substrate": {"formula": "PoO2", "space_group": "Fm-3m", "lattice_lengths_A": [5.439, 5.439, 5.439], "face": "(110)", "cells_in_the_ending": 1, "outer_planes_before_relaxing": "PoO₂, PoO₂ at 1.9 Å", "on_the_relaxed_bare_face": "each element's outermost atom lies at a depth of 0.0 Å for O and 0.3 Å for Po", "hse06_gap_eV": 1.88, "r2scan_rvv10_gap_without_spin_orbit_coupling_eV": 1.92, "spin_orbit_coupling_included": true, "bare_ionisation_energy_eV": 5.69, "bare_electron_affinity_eV": 3.81}, "film": {"formula": "NbAu2", "space_group": "P6/mmm", "lattice_lengths_A": [4.65, 4.65, 2.733], "face": "(11-20)", "cells_in_the_ending": 1, "outer_planes_before_relaxing": "NbAu₂, NbAu₂ at 2.3 Å", "on_the_relaxed_bare_face": "each element's outermost atom lies at a depth of 0.0 Å for Au and 0.4 Å for Nb", "note": "The lattice lengths are the unstrained crystal's, and the bare levels the strained film's.", "bare_work_function_eV": 5.38}, "fit": "2 cells of NbAu₂(11-20) on 2 of PoO₂(110), with [0001] along [001], in 41.8 Å² and 90 atoms; the film is strained by −0.5% and −4.5% in the plane and +2.6% along its normal", "values": {"electron_barrier_eV": null, "hole_barrier_eV": null, "work_of_separation_J_per_m2": 2.13, "shortest_distance_across_A": 1.79, "interface_dipole_eV": null}, "standard_errors": {"electron_barrier_eV": null, "hole_barrier_eV": null, "interface_dipole_eV": null}, "definitions": {"electron_barrier_eV": "The substrate's conduction edge less the Fermi level.", "hole_barrier_eV": "The Fermi level less the substrate's valence edge.", "work_of_separation_J_per_m2": "The energy to part the interface into two relaxed slabs, with the film still strained.", "shortest_distance_across_A": "The shortest distance between an atom of the substrate and one of the film.", "interface_dipole_eV": "How far joining raises the film's levels against the substrate's, from where a common vacuum level puts them.", "standard_errors": "Rough allowances for tied endings, a field in a slab, charge in r²SCAN's bands or a semimetal's gap on the k-mesh. They aren't statistical, and leave out the method's own error."}, "search": ["the learned potential PET-MAD, with D3's dispersion, relaxed 32 placings, and has a work of separation of 2.43 J/m² for this one", "PoO₂ ends, before relaxing and in one cell of its face, in PoO₂, PoO₂ at 1.9 Å", "NbAu₂ ends, before relaxing and in one cell of its face, in NbAu₂, NbAu₂ at 2.3 Å"], "other_endings": [], "bonding": "shortest distance across 1.79 Å (Nb–O, the film's atom first); contacts within 1.17 times their covalent radii and 0.7 Å of both atoms' shortest: Nb–O 4.8 per nm² at 1.79–1.82 Å, Au–Po 4.8 per nm² at 2.74 Å", "structure": {"cell_A": [[0.0, 5.439, 0.0], [-7.692, 0.0, 0.0], [0.0, 0.0, 43.2]], "symbols": "Po O O Po O O Po O O Po O O Po O O Po O O Po O O Po O O Po O O Po O O Po O O Po O O Po O O Po O O Po O O Po O O Po O O Po O O Po O O Po O O Nb Au Au Nb Au Au Nb Au Au Nb Au Au Nb Au Au Nb Au Au Nb Au Au Nb Au Au Nb Au Au Nb Au Au", "substrate_atoms": 60, "positions_from_the_learned_potential_A": [[-2.07, 2.74, 6.81], [-3.75, 4.15, 6.62], [-3.82, 1.48, 6.72], [-3.79, 0.02, 8.29], [-1.93, 1.29, 8.4], [-1.92, 3.96, 8.48], [-1.69, 2.72, 10.67], [-3.9, 4.07, 10.65], [-3.91, 1.35, 10.61], [-3.85, 5.44, 12.48], [-1.92, 1.36, 12.48], [-1.92, 4.08, 12.48], [-1.92, 2.72, 14.4], [-3.85, 4.08, 14.4], [-3.85, 1.36, 14.4], [-3.85, 0.0, 16.32], [-1.92, 1.36, 16.32], [-1.92, 4.08, 16.32], [-1.92, 2.72, 18.24], [-3.85, 4.08, 18.24], [-3.85, 1.36, 18.24], [-3.7, 0.01, 20.04], [-1.99, 1.29, 20.22], [-1.96, 4.06, 20.23], [-1.98, 2.82, 22.2], [-3.75, 4.14, 22.23], [-4.07, 1.41, 22.42], [-3.71, 5.38, 24.01], [-1.95, 1.13, 23.9], [-1.96, 3.99, 24.11], [-5.92, 2.74, 6.81], [-7.6, 4.15, 6.62], [-7.67, 1.48, 6.72], [-7.64, 0.02, 8.29], [-5.78, 1.29, 8.4], [-5.76, 3.96, 8.48], [-5.54, 2.72, 10.67], [-0.06, 4.07, 10.65], [-0.07, 1.35, 10.61], [-7.69, 5.44, 12.48], [-5.77, 1.36, 12.48], [-5.77, 4.08, 12.48], [-5.77, 2.72, 14.4], [-7.69, 4.08, 14.4], [-7.69, 1.36, 14.4], [-7.69, 0.0, 16.32], [-5.77, 1.36, 16.32], [-5.77, 4.08, 16.32], [-5.77, 2.72, 18.24], [-7.69, 4.08, 18.24], [-7.69, 1.36, 18.24], [-7.66, 5.41, 20.05], [-5.81, 1.44, 20.31], [-5.88, 4.05, 20.27], [-5.81, 2.66, 22.0], [-0.16, 4.12, 22.24], [-7.5, 1.36, 22.41], [-0.21, 5.36, 24.0], [-5.79, 1.24, 25.01], [-5.78, 3.94, 24.88], [-5.8, 1.23, 36.19], [-0.57, 2.59, 36.58], [-3.33, 2.59, 36.58], [-1.95, 1.23, 34.12], [-4.47, 2.59, 34.03], [-7.13, 2.59, 34.03], [-5.8, 1.23, 31.67], [-0.64, 2.6, 31.67], [-3.27, 2.6, 31.67], [-1.95, 1.22, 29.26], [-4.49, 2.59, 29.3], [-7.1, 2.59, 29.31], [-5.79, 1.22, 26.8], [-0.6, 2.59, 26.87], [-3.28, 2.59, 26.87], [-5.8, 3.95, 36.19], [-0.57, 5.31, 36.58], [-3.33, 5.31, 36.58], [-1.95, 3.95, 34.12], [-4.47, 5.31, 34.03], [-7.13, 5.31, 34.03], [-5.8, 3.95, 31.67], [-0.64, 5.32, 31.67], [-3.27, 5.32, 31.67], [-1.95, 3.95, 29.26], [-4.49, 5.31, 29.31], [-7.1, 5.3, 29.32], [-5.79, 3.94, 26.68], [-0.59, 5.31, 26.91], [-3.29, 5.31, 26.9]], "relaxed_positions_A": [[-2.07, 2.74, 6.81], [-3.75, 4.15, 6.62], [-3.82, 1.48, 6.72], [-3.79, 0.02, 8.29], [-1.93, 1.29, 8.4], [-1.92, 3.96, 8.48], [-1.69, 2.72, 10.67], [-3.9, 4.07, 10.65], [-3.91, 1.35, 10.61], [-3.85, 5.44, 12.48], [-1.92, 1.36, 12.48], [-1.92, 4.08, 12.48], [-1.92, 2.72, 14.4], [-3.85, 4.08, 14.4], [-3.85, 1.36, 14.4], [-3.85, 0.0, 16.32], [-1.92, 1.36, 16.32], [-1.92, 4.08, 16.32], [-1.92, 2.72, 18.24], [-3.85, 4.08, 18.24], [-3.85, 1.36, 18.24], [-3.81, -0.07, 20.1], [-1.99, 1.63, 20.28], [-1.93, 4.52, 19.64], [-1.98, 2.58, 22.22], [-3.57, 3.88, 21.69], [-4.13, 1.35, 22.58], [-3.65, 5.18, 24.28], [-1.89, 0.79, 23.72], [-1.95, 3.73, 24.22], [-5.92, 2.74, 6.81], [-7.6, 4.15, 6.62], [-7.67, 1.48, 6.72], [-7.64, 0.02, 8.29], [-5.78, 1.29, 8.4], [-5.76, 3.96, 8.48], [-5.54, 2.72, 10.67], [-0.06, 4.07, 10.65], [-0.07, 1.35, 10.61], [-7.69, 5.44, 12.48], [-5.77, 1.36, 12.48], [-5.77, 4.08, 12.48], [-5.77, 2.72, 14.4], [-7.69, 4.08, 14.4], [-7.69, 1.36, 14.4], [-7.69, 0.0, 16.32], [-5.77, 1.36, 16.32], [-5.77, 4.08, 16.32], [-5.77, 2.72, 18.24], [-7.69, 4.08, 18.24], [-7.69, 1.36, 18.24], [-7.71, 5.33, 20.13], [-5.74, 1.7, 20.32], [-5.78, 4.35, 19.99], [-5.79, 2.55, 22.16], [-0.26, 3.8, 21.65], [-7.3, 1.21, 22.53], [-0.19, 5.12, 24.28], [-5.76, 1.11, 24.92], [-5.74, 3.83, 25.09], [-5.75, 1.23, 36.28], [-0.53, 2.6, 36.68], [-3.28, 2.6, 36.67], [-1.91, 1.23, 34.22], [-4.43, 2.59, 34.13], [-7.09, 2.59, 34.13], [-5.75, 1.24, 31.77], [-0.6, 2.6, 31.77], [-3.22, 2.6, 31.76], [-1.91, 1.2, 29.35], [-4.45, 2.6, 29.4], [-7.06, 2.61, 29.41], [-5.76, 1.23, 26.71], [-0.58, 2.61, 27.0], [-3.23, 2.61, 27.0], [-5.75, 3.95, 36.28], [-0.53, 5.31, 36.68], [-3.28, 5.32, 36.67], [-1.91, 3.95, 34.22], [-4.43, 5.31, 34.13], [-7.09, 5.31, 34.13], [-5.75, 3.96, 31.77], [-0.6, 5.32, 31.77], [-3.22, 5.32, 31.76], [-1.91, 4.03, 29.33], [-4.45, 5.33, 29.4], [-7.06, 5.33, 29.4], [-5.75, 3.93, 26.9], [-0.57, 5.34, 26.98], [-3.25, 5.35, 26.98]], "largest_force_eV_per_A": 0.153}, "notes_on_the_results": {"warnings": ["In the joined cell, through much of the slab of PoO₂, some distances between neighbours have changed by about 0.5 Å beyond any strain, so it may no longer have the structure that is named.", "PoO₂ relaxed to a volume 10% under that of the measured structure from which it started.", "The comparison with measurements had no search of the whole zone, and took every spin–orbit shift from r²SCAN, so it doesn't test how the edges of PoO₂ are found here."], "why_null": "Values of electron_barrier_eV, hole_barrier_eV and interface_dipole_eV that aren't known to be sound are left out."}, "run_times": ["structure search with the learned potential PET-MAD and D3 (90 atoms): 317 s on 16 vCPUs (AMD EPYC).", "r²SCAN+rVV10 potentials and edges of a bulk crystal in our DFT code (3 atoms): 3 s on 16 vCPUs (AMD EPYC).", "HSE06 band edges of a bulk crystal in our DFT code (3 atoms): 12 s on 16 vCPUs (AMD EPYC).", "r²SCAN+rVV10 relaxation of a slab in our DFT code, 3 runs (60 to 90 atoms): 429 to 3,917 s each on 16 vCPUs (Intel Xeon).", "r²SCAN+rVV10 single point of a slab in our DFT code, 2 runs (60 to 90 atoms): 188 to 1,032 s each on 16 vCPUs (Intel Xeon).", "r²SCAN+rVV10 relaxation of a slab in our DFT code (30 atoms): 54 s on 16 vCPUs (Intel Xeon).", "r²SCAN+rVV10 single point of a slab in our DFT code (30 atoms): 41 s on 16 vCPUs (Intel Xeon).", "HSE06 band edges of PoO₂, at listed points and over the zone, in our DFT code (3 atoms): 7 s on 16 vCPUs (AMD EPYC).", "HSE06 band edges of PoO₂ over the zone, without and with spin–orbit coupling, each started from r²SCAN, in our DFT code (3 atoms): 23 s on 16 vCPUs (Intel Xeon)."]}